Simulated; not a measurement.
{"formula": "YVPt6", "space_group": "P4/mmm", "property": "magnetic moments under pressure", "method": {"name": "r²SCAN, from cells of slightly less and more volume with the shape and atoms relaxed, at 0 K", "program": "dft", "known_error": "In our tests of r²SCAN on three strongly magnetic metals, the net moment's fall with pressure was within 12% of the measured one in two of them, but three times too small in YFe₂, and in 29 crystals whose d ln m/d ln V was 1 or more, another meta-GGA found no magnetic order in half, and typically differed by a factor of two in the rest."}, "notes": ["The values leave out spin–orbit coupling.", "The remaining notes are on the crystal's structure and ground state.", "r²SCAN can give a metal moments that are too large, or that the real one lacks, and can choose the wrong order."], "structure": {"cell": {"a": 3.99, "c": 8.035}, "sites": [["Y", "1a", 0, 0, 0], ["V", "1b", 0, 0, 0.5], ["Pt", "1c", 0.5, 0.5, 0], ["Pt", "1d", 0.5, 0.5, 0.5], ["Pt", "4i", 0, 0.5, 0.2669]], "relaxed_in": "r²SCAN", "starting_structure": "a calculated one from the Alexandria database"}, "values": {"log_moment_slope_with_log_volume": 1.96, "hydrostatic_bulk_modulus_GPa": 214}, "ground_state": {"method": "r²SCAN", "program": "dft", "energy_above_hull_meV_per_atom": 16, "magnetic_order": "antiferromagnetic"}, "notes_on_the_results": {"notes": ["With 2% less and more volume (steps of 0.02 in ln V), and the shape and atoms relaxed, in the same magnetic order, the pressure changes by +4.50 and −4.05 GPa, which is a bulk modulus of 214 GPa. Each 1% of volume changes a by 0.33% and c by 0.34%.", "The integral of the spin density's size, which is 0.24 μB per atom, changes by −3.80% when squeezed and by +4.03% when stretched, so d ln m/d ln V is 1.96."]}, "run_times": {"this_property": ["r²SCAN relaxation in a fixed cell, 5 runs (16 atoms, 324 k-points, spin-polarised): from 33 s (1 step) to 64 s (3 steps) on 16 vCPUs (AMD EPYC), summing to 4.0 min."]}}